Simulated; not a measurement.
{"formula": "Sn3BrF5", "space_group": "P2_1/c", "property": "band gap", "method": {"name": "HSE06, without phonons or spin–orbit coupling, but for the values that name the coupling", "program": "dft", "known_error": "In our tests on 31 oxides and halides of Zn, Cd, Ga, In, Ge, Sn or Sb, HSE06's gap was nearly always narrower than the measured one, by 0.55 eV on average."}, "notes": ["HSE06's band edges were sought on its k-mesh, at points where the ground state's bands lie at or near their edges, and where its own levels pointed to a narrower gap. So a place that symmetry doesn't fix is usually taken from those bands, and is only rough.", "The change that spin–orbit coupling makes to the gap is from HSE06 made self-consistent with it.", "Coordinates of k are in the reciprocal axes of the conventional cell."], "values": {"band_gap_eV": 3.96, "gap_type": "indirect, but nearly direct", "valence_top_at": "near k = (0.5, 0.28, 0)", "conduction_bottom_at": "near k = (0, 0.26, 0.22)", "least_direct_gap_eV": 3.97, "least_direct_gap_at": "zone-boundary point k = (0, 0.5, 0)", "band_gap_with_spin_orbit_eV": 3.91, "least_direct_gap_with_spin_orbit_eV": 3.93}, "structure": {"cell": {"a": 4.399, "b": 12.552, "c": 13.483, "beta": 109.01}, "sites": [["Sn", "4e", 0.0079, 0.1242, 0.1568], ["Sn", "4e", 0.4491, 0.1624, 0.8717], ["Sn", "4e", 0.5014, 0.6048, 0.8982], ["Br", "4e", 0.1424, 0.6167, 0.1238], ["F", "4e", 0.1021, 0.6219, 0.5123], ["F", "4e", 0.13, 0.163, 0.6551], ["F", "4e", 0.2838, 0.6082, 0.7273], ["F", "4e", 0.3671, 0.5053, 0.3783], ["F", "4e", 0.4181, 0.7211, 0.393]], "relaxed_in": "r²SCAN", "starting_structure": "a measured one from the Crystallography Open Database"}, "ground_state": {"method": "r²SCAN", "program": "dft", "energy_above_hull_meV_per_atom": 9, "band_gap_eV": 3.41, "band_gap_with_spin_orbit_eV": 3.36, "magnetic_order": "none"}, "run_times": {"this_property": ["HSE06 single point with band energies (36 atoms, 10 k-points, bands at 11 k-points): 63 s on 32 vCPUs (AMD EPYC).", "HSE06 single point with band energies (36 atoms, 6 k-points, bands at 3 k-points): 34 s on 16 vCPUs (AMD EPYC).", "HSE06+SOC single point with band energies (36 atoms, 6 k-points, bands at 3 k-points): 3.1 min on 32 vCPUs (AMD EPYC).", "Together these used 2.3 vCPU-hours."]}}